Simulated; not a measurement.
{"formula": "SrBe(OH)4", "space_group": "I4_1/acd", "property": "band gap", "method": {"name": "HSE06, without phonons or spin–orbit coupling, but for the values that name the coupling", "program": "dft"}, "structure": {"origin_choice": 2, "cell": {"a": 9.492, "c": 17.11}, "sites": [["Sr", "8a", 0, 0.25, 0.375], ["Sr", "8b", 0, 0.25, 0.125], ["Be", "16e", 0.0353, 0, 0.25], ["O", "32g", 0.0636, 0.0031, 0.8285], ["O", "32g", 0.1053, 0.1227, 0.0053], ["H", "32g", 0.1005, 0.0294, 0.984], ["H", "32g", 0.1633, 0.0111, 0.8196]], "relaxed_in": "r²SCAN", "starting_structure": "a measured one from the Crystallography Open Database"}, "values": {"band_gap_eV": 6.18, "gap_type": "direct", "valence_top_at": "Γ", "conduction_bottom_at": "Γ", "least_direct_gap_eV": 6.18, "band_gap_with_spin_orbit_eV": 6.18}, "ground_state": {"method": "r²SCAN", "program": "dft", "energy_above_hull_meV_per_atom": 0, "band_gap_eV": 5.0, "magnetic_order": "none"}, "notes_on_the_results": {"notes": ["Spin–orbit coupling doesn't change the gap in r²SCAN on this structure, and so is taken not to change HSE06's."], "on_the_method": {"known_error": "In our tests on 19 crystals other than halides to which it gave over 6 eV, HSE06 missed the measured gap, mostly an edge of absorption, by 0.65 eV on average, and was usually too narrow."}}, "run_times": {"this_property": ["HSE06 single point with band energies (80 atoms, 2×2×2 k-mesh, bands at 1 k-point): 23 s on 16 vCPUs (AMD EPYC).", "r²SCAN+SOC single point with band energies (80 atoms, 16 k-points, with a search for the band edges over many further k-points): 39 s on 16 vCPUs (AMD EPYC).", "Together these used 17 vCPU-minutes.", "Of these, the runs added for a study of the band edges with spin–orbit coupling (methods run: r²SCAN+SOC) used 10 vCPU-minutes.", "A calculation may also rest on runs that weren't added for it."]}}